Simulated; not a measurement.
{"molecule": "LaO(OH)", "what": "The cross section and rate for the ionisation of hydroxooxolanthanum by electrons, with its polarisability, in the gas", "formula": "HLaO2", "ligands": {"OH": "hydroxo"}, "about": "Each species is calculated as one molecule in vacuum, in its lowest form found. Molecules are chosen to fill series, and some have never been made.", "series": ["The ions of MO(OH), in the gas", "The ions of La(O)X, in the gas"], "method": {"structure": "The lowest form found of the neutral, a singlet, from starts that the learned potential OrbMol-v2 proposed. It was relaxed in ωB97X-D3(BJ), in PySCF.", "cross_section": "The binary-encounter-Bethe (BEB) model of Kim and Rudd (Phys. Rev. A 50, 3954), a formula with no fitted constant, on the binding and kinetic energies of Hartree–Fock orbitals from PySCF 2.15.1. Those are in def2-TZVP. The level with the largest share (96%) of the orbital that ωB97X-D3(BJ)'s ion lacks is moved to ωB97M-V's vertical ionisation energy, as is any that lies above that, and the others keep Hartree–Fock's energies, which are often too deep. The rates depend strongly on those levels, so they're rougher than the peak. It's the total over all the ions that a collision gives, but leaves out excitation followed by autoionisation. Orbitals of like energies are listed together. Atoms beyond Ne have that basis uncontracted, and SBKJC core potentials, after Huo and Kim (Chem. Phys. Lett. 319, 576). Ionisation from those cores is left out.", "on_G₀W₀'s_levels": "The same sum, on ωB97X-D3(BJ)'s orbitals in that basis, with their binding energies from PySCF's G₀W₀ (density-fitted, by analytic continuation), and with no level moved. Each estimates a band of the photoelectron spectrum, without spin–orbit coupling, though beyond about 20 eV a real band often breaks up into satellites. Levels that DFT puts deeper than 40 eV only keep DFT's energies, and are marked so. A level's make-up is Löwdin's, in the free atoms' orbitals.", "dipole_and_polarisability": "ωB97M-V without its VV10 term, in PySCF, with all electrons in x2c-TZVPPall and diffuse functions. The polarisability is the electronic part alone, from the dipole in small static fields."}, "checks_against_measurements": ["On 1 measured peak cross section of a transition metal's compound, BEB on Hartree–Fock's levels is off by 0.30 Å² (2.0%), but that is too few to judge. BEB on G₀W₀'s levels is off by 9.7%.", "The rates, and the cross sections away from the peak, aren't checked.", "On 23 measured first photoelectron bands of transition metals' compounds (mostly closed shells), G₀W₀ is off by a mean of 0.25 eV (2.6%) and at most 0.7 eV, which passes the limit of 5% that was set beforehand. Their deeper levels aren't checked.", "On 16 measured polarisabilities (of hydrides, halides, three metallocenes and OsO4), ωB97M-V is off by a mean of 0.31 Å³ (3.6%), which passes the limit of 6% that was set beforehand, as do its trends. It had no case like this one, so this counts as unchecked."], "vertical_ionisation_energy_eV": {"ωB97M-V": 8.4, "PBE0-D3(BJ)": 8.36, "r²SCAN-D4": 8.28, "B2GP-PLYP-D3(BJ)": 8.6, "CCSD(T)": 8.6}, "Hartree–Fock_orbitals_[binding_eV,kinetic_eV,electrons]": [[9.5, 57.0, 2, "moved to the ionisation energy"], [10.0, 50.9, 4], [11.7, 54.8, 4], [15.6, 52.5, 2], [24.0, 49.3, 2], [26.6, 28.5, 2], [27.0, 24.1, 2], [32.4, 58.4, 2], [33.7, 66.5, 2], [47.7, 17.2, 2], [556.5, 794.6, 4]], "BEB_cross_section_Å²": {"10 eV": 0.226, "12 eV": 0.936, "15 eV": 2.26, "20 eV": 4.12, "30 eV": 6.5, "50 eV": 8.78, "70 eV": 9.42, "100 eV": 9.34, "200 eV": 7.64, "500 eV": 4.6, "1000 eV": 2.81}, "its_peak": {"eV": 80, "Å²": 9.48}, "BEB_rate_coefficient_for_Maxwellian_electrons_m³_per_s": {"kT = 2 eV": {"value": 4.6e-16, "with_the_methods'_highest_and_lowest_ionisation_energies": [4.3e-16, 4.8e-16]}, "kT = 3 eV": {"value": 3e-15, "with_the_methods'_highest_and_lowest_ionisation_energies": [2.9e-15, 3.1e-15]}, "kT = 5 eV": {"value": 1.6e-14, "with_the_methods'_highest_and_lowest_ionisation_energies": [1.6e-14, 1.6e-14]}, "kT = 10 eV": {"value": 7.1e-14, "with_the_methods'_highest_and_lowest_ionisation_energies": [7e-14, 7.2e-14]}}, "on_G₀W₀'s_levels": {"G₀W₀_levels_[binding_eV,kinetic_eV,electrons,make-up]": [[8.3, 58.8, 2, "79% O 2p"], [8.9, 52.0, 4, "82% O 2p"], [10.3, 54.9, 4, "89% O 2p"], [14.3, 54.4, 2, "67% O 2p"], [21.0, 59.5, 2, "44% O 2s, 42% La 5p"], [24.5, 32.9, 2, "80% La 5p"], [25.1, 24.1, 2, "99% La 5p"], [27.7, 54.0, 2, "50% O 2s, 37% La 5p"], [28.7, 58.4, 2, "59% O 2s, 26% La 5p"], [42.9, 17.3, 2, "96% La 5s", "DFT's"], [520.3, 793.9, 4, "100% O 1s", "DFT's"]], "BEB_cross_section_Å²": {"10 eV": 0.503, "12 eV": 1.6, "15 eV": 3.16, "20 eV": 5.26, "30 eV": 7.95, "50 eV": 10.4, "70 eV": 11.0, "100 eV": 10.8, "200 eV": 8.72, "500 eV": 5.2, "1000 eV": 3.17}, "its_peak": {"eV": 76, "Å²": 11.0}, "BEB_rate_coefficient_for_Maxwellian_electrons_m³_per_s": {"kT = 2 eV": 7.3e-16, "kT = 3 eV": 4.4e-15, "kT = 5 eV": 2.2e-14, "kT = 10 eV": 8.9e-14}, "agreement": "Its first level, at 8.31 eV, is 1% below ωB97M-V's vertical ionisation energy. Its peak is 16% above that on Hartree–Fock's levels, and its rate at kT = 3 eV is 45% above theirs."}, "in_ωB97M-V": {"dipole_moment_D": 6.72, "mean_polarisability_Å³": 6.98}, "atoms_in_ωB97X-D3(BJ)_Å": "La 0.000 0.000 0.000; O 0.996 -0.039 1.652; O 0.846 -1.318 -1.568; H 1.552 -1.934 -1.756", "run_times": ["ωB97X-D3(BJ) relaxations of a neutral species, with its vibrations, and its single points in four functionals and with spin–orbit coupling, and its ions at that structure, its Hartree–Fock orbitals and its dipole in small fields, in PySCF (4 atoms): 657 s on 4 vCPUs (AMD EPYC).", "ωB97X-D3(BJ) single points of a neutral and its cation, with the neutral's Hartree–Fock orbitals and G0W0 levels, in PySCF (4 atoms): 18 s on 4 vCPUs (AMD EPYC)."]}